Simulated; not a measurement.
{"formula": "Ca2Mg(BO3)2", "space_group": "C2/m", "property": "electric field gradients and quadrupole couplings", "method": {"name": "r²SCAN", "program": "dft", "known_error": "In our tests on 74 crystals, 83 quadrupole couplings of various elements lay typically 10% from the measured ones, and within 25% four times in five, though small ones can be far off."}, "notes": ["The gradients are for atoms at rest. Vzz is the tensor's principal value of largest size. A coupling is the size of eQVzz/h, for the isotope's tabulated quadrupole moment Q (Stone, IAEA, INDC(NDS)-0833, 2021). A site's number counts its element's sites in the structure's order.", "The remaining notes are on the crystal's structure and ground state.", "The gap in r²SCAN is typically 20 to 30% too narrow, by our tests."], "structure": {"cell": {"a": 8.684, "b": 5.056, "c": 5.887, "beta": 118.44}, "sites": [["Ca", "4i", 0.2046, 0, 0.6808], ["Mg", "2a", 0, 0, 0], ["B", "4i", 0.4467, 0, 0.24], ["O", "4i", 0.2696, 0, 0.1384], ["O", "8j", 0.0401, 0.2663, 0.2872]], "relaxed_in": "r²SCAN", "starting_structure": "a calculated one, made by putting other elements into a structure from the Materials Project or the Crystallography Open Database and relaxing it with the learned potential PET-OMat"}, "values": {"sites": {"Ca": {"Vzz_1e21_V_per_m2": 0.81, "asymmetry": 0.76, "isotope": "43Ca", "quadrupole_coupling_size_MHz": 0.796, "highest_NQR_line_MHz": 0.16}, "Mg": {"Vzz_1e21_V_per_m2": -0.88, "asymmetry": 0.59, "isotope": "25Mg", "quadrupole_coupling_size_MHz": 4.22, "highest_NQR_line_MHz": 1.19}, "B": {"Vzz_1e21_V_per_m2": 2.74, "asymmetry": 0.09, "Vzz_axis": "at 89° to its shortest bond (to O)", "isotope": "11B", "quadrupole_coupling_size_MHz": 2.69, "highest_NQR_line_MHz": 1.34}, "O1": {"Vzz_1e21_V_per_m2": -6.56, "asymmetry": 0.64, "isotope": "17O", "quadrupole_coupling_size_MHz": 4.06, "highest_NQR_line_MHz": 1.14}, "O2": {"Vzz_1e21_V_per_m2": -5.26, "asymmetry": 0.76, "isotope": "17O", "quadrupole_coupling_size_MHz": 3.25, "highest_NQR_line_MHz": 0.895}}}, "ground_state": {"method": "r²SCAN", "program": "dft", "energy_above_hull_meV_per_atom": 7, "magnetic_order": "none"}, "notes_on_the_results": {"notes": ["By Löwdin's projections, B's p orbital along the axis of Vzz holds 0.56 electrons, and the two across it 0.66 each on average. These counts move charge from anions to cations, so they compare only between sites with like neighbours, and to about 0.03 electron. In our tests an imbalance of under 0.2 electron followed the gradient poorly."]}, "run_times": {"this_property": ["r²SCAN single point with electric field gradients (11 atoms, 360 k-points): 9 s on 4 vCPUs (AMD EPYC).", "r²SCAN single point (11 atoms, 360 k-points): 17 s on 4 vCPUs (AMD EPYC).", "Together these used 1.7 vCPU-minutes."]}}